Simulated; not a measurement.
{"formula": "La2Pd6GeB", "space_group": "R-3m", "property": "electric field gradients and quadrupole couplings", "method": {"name": "r²SCAN", "program": "our DFT code", "known_error": "In our tests on 74 crystals, 83 quadrupole couplings of various elements lay typically 10% from the measured ones, and within 25% four times in five, though small ones can be far off."}, "notes": ["The gradients are for atoms at rest. Vzz is the tensor's principal value of largest size. A coupling is the size of eQVzz/h, for the isotope's tabulated quadrupole moment Q (Stone, IAEA, INDC(NDS)-0833, 2021).", "The gradient at Pd is what is left of large parts that cancel. In our repeats of gradients over 0.3 × 10²¹ V/m² that passed our other checks, our DFT code's and VASP's sizes differed by over a quarter at 3 of 36 sites of Pd and 12 of 55 of Pt."], "caution": "Some of these results are doubtful; see the notes after them.", "structure": {"cell": {"a": 5.774, "c": 19.153}, "sites": [["La", "6c", 0, 0, 0.2742], ["Pd", "18h", 0.1631, 0.8369, 0.1037], ["Ge", "3a", 0, 0, 0], ["B", "3b", 0, 0, 0.5]], "relaxed_in": "r²SCAN", "starting_structure": "a calculated one from the Alexandria database"}, "values": {"sites": {"La": {"Vzz_1e21_V_per_m2": 0.37, "asymmetry": 0.0, "isotope": "139La", "quadrupole_coupling_size_MHz": 1.87, "highest_NQR_line_MHz": 0.4}, "Pd": {"Vzz_1e21_V_per_m2": 10.4, "asymmetry": 0.52, "isotope": "105Pd", "quadrupole_coupling_size_MHz": 166, "highest_NQR_line_MHz": 47.5}, "Ge": {"Vzz_1e21_V_per_m2": -6.78, "asymmetry": 0.0, "isotope": "73Ge", "quadrupole_coupling_size_MHz": 32.1, "highest_NQR_line_MHz": 5.36}, "B": {"Vzz_1e21_V_per_m2": -0.08, "asymmetry": 0.0, "Vzz_axis": "along c", "isotope": "11B", "quadrupole_coupling_size_MHz": 0.083, "highest_NQR_line_MHz": 0.042}}}, "ground_state": {"method": "r²SCAN", "program": "our DFT code", "energy_above_hull_meV_per_atom": 51, "magnetic_order": "none"}, "notes_on_the_results": {"notes": ["By Löwdin's projections, B's p orbital along the axis of Vzz holds 0.91 electrons, and the two across it 0.87 each on average. These counts move charge from anions to cations, so they compare only between sites with like neighbours, and to about 0.03 electron. In our tests an imbalance of under 0.2 electron followed the gradient poorly.", "At La, Pd and Ge, a coarser mesh of k-points may change the gradient by up to a quarter, or by 0.04 × 10²¹ V/m² where it is small."]}, "run_times": {"this_property": ["Our DFT code, r²SCAN single point with electric field gradients, 2 runs (10 atoms): 18 s (11×11×11 k-mesh) and 22 s (2,560 k-points) on 16 vCPUs (AMD EPYC).", "Our DFT code, r²SCAN single point (10 atoms, 675 k-points): 29 s on 4 vCPUs (AMD EPYC).", "Together these used 13 vCPU-minutes."]}}